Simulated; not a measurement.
{"formula": "Ru3CuAl4", "space_group": "Pmmm", "property": "optical response and colour of a metal", "method": {"name": "r²SCAN", "program": "dft", "known_error": "In our tests on 21 metals, its reflectance near 633 nm missed the measured one by 4 percentage points in the median, but by 19 to 28 in copper, TiN and AuAl₂, and in an earlier test by 38 in VN."}, "notes": ["The spectrum is that of independent particles, without local fields or spin–orbit coupling. The free electrons' damping isn't calculated, but taken as 0.1 eV. The transitions between bands are smeared by 0.1 eV, and their lifetimes, which would smooth peaks and dips, are left out.", "A reflectance is a flat surface's at normal incidence, and the colour is that of its mirror reflection in daylight. They and ε are means over polarisations. The film is free-standing and has that mean ε, and the sunlight is AM1.5G. The sphere is far smaller than the wavelength, and a value for a range is a mean over photon energy.", "The lowest plasmon is taken as the first energy at which ε₁ rises through zero with an ε₂ under 2, or under 5 if that zero is sharp. The strongest peak of energy loss can lie far higher. Over 8 eV ε₁ often grazes zero, so the plasmon can be many eV wide, and another zero could have counted. Its energy hasn't been tested against measurement."], "values": {"unscreened_plasma_energy_of_free_electrons_eV": 4.88, "least_unscreened_plasma_energy_over_polarisations_eV": 4.18, "polarisation_of_plasmon_and_onset": "along b", "lowest_plasmon_eV": 21.68, "interband_onset_eV": null, "reflectance_percent": {"450 nm": 42, "550 nm": 52, "633 nm": 49, "650 nm": 48}, "permittivity_at_633_nm": {"ε1": 3.9, "ε2": 17}, "interband_ε2": {"0.5 eV": 26, "0.75 eV": 23, "1 eV": 21, "1.25 eV": 21, "1.5 eV": 17, "2 eV": 18, "3 eV": 9.8, "5 eV": 7.6}, "colour_CIELAB": {"L*": 76, "a*": -4, "b*": 8, "C*": 9}, "sunlight_absorbed_by_an_opaque_piece_percent": 46, "daylight_through_a_10_nm_film_percent": 27, "width_of_hyperbolic_range_eV": 0.0, "absorption_of_a_small_sphere_in_water_um2_per_um3": {"400 to 700 nm": 19, "700 to 1350 nm": 7.1}, "mean_interband_ε2_from_800_to_2500_nm": 21}, "structure": {"cell": {"a": 3.056, "b": 4.132, "c": 8.334}, "sites": [["Ru", "1a", 0, 0, 0], ["Ru", "2r", 0, 0.5, 0.2651], ["Cu", "1c", 0, 0, 0.5], ["Al", "1f", 0.5, 0.5, 0], ["Al", "1h", 0.5, 0.5, 0.5], ["Al", "2s", 0.5, 0, 0.2404]], "relaxed_in": "r²SCAN", "starting_structure": "a calculated one from the Alexandria database"}, "ground_state": {"method": "r²SCAN", "program": "dft", "energy_above_hull_meV_per_atom": 0, "magnetic_order": "none"}, "notes_on_the_results": {"notes": ["The free electrons' plasma energy is 4.88 eV (4.2 along a, 5.3 along b and 5.1 along c). The plasmon is given for light polarised along b, where the crystal conducts best. That polarisation's ε₁ first rises through zero at 1.92 eV, but with an ε₂ of 14 that is too damped to count as a plasmon. The lowest zero that is sharp, or has little loss, is the plasmon at 21.68 eV.", "For light polarised along b, the ε₂ of the transitions between bands is already over 1 at 0.3 eV, the lowest energy that is looked at, so no onset is given. A clear window, in which it stays under 1 just above the plasmon, is looked for only where the plasmon lies under 5 eV.", "At 633 nm, depending on the polarisation, it reflects 50% along a, 47% along b and 50% along c, a contrast of 3 points.", "The absorption of a small sphere of it in water has no strong, clear peak between 0.5 and 5 eV, but rises to 46 μm² per μm³ by 5 eV. The sphere's plasmon needs ε₁ near −3.5 and a small ε₂.", "From 1.34 eV to 1.92 eV, ε₁ is negative for one polarisation and positive for another, and that is the widest of several such stretches. But to count as hyperbolic it has to be larger in size than ε₂ in both, and no such range is 0.05 eV wide. Within that stretch it comes nearest at 1.42 eV, where ε is 4.2 + 15i along a, −5.1 + 20i along b and −2.6 + 19i along c."]}, "run_times": {"this_property": ["r²SCAN single point with independent-particle optics (8 atoms, 560 k-points, 280-point k-mesh for the optics, 90 bands, k·p interpolation between the k-points): 98 s on 4 vCPUs (AMD EPYC)."]}}